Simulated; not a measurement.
{"formula": "FeTaTe3", "space_group": "P2_1/m", "property": "vacancy", "of": {"defect": "Fe vacancy", "charge": 0}, "method": {"name": "r²SCAN+rVV10 supercell, relaxed in a fixed cell", "program": "dft", "known_error": "In 25 pure metals the vacancy's energy was 0.3 eV from the measured one on average and up to 1.1 eV off, and five vacancies other than O's in compounds with a gap were 0.2 to 1.1 eV too low; no alloy or metallic compound was checked, and of magnetic compounds only two oxides, whose O vacancies were 0.3 and 0.9 eV too high."}, "notes": ["It is in an antiferromagnetic supercell of 60 atoms that repeats every 10.4 Å.", "In the compound the chemical potential of Fe is at most its element's, and wherever it is lower, the vacancy costs less by as much.", "This functional tends to spread holes that may really be localised, with a distortion and a deep level, and no starting structure was made to localise a single one.", "Only the neutral defect was calculated, though in a crystal with a gap a charged one may cost less.", "The values leave out spin–orbit coupling.", "The remaining notes are on the crystal's structure and ground state.", "r²SCAN's large moments can open a gap in a chalcogenide or pnictide of Fe, Co or Ni that is really a metal, as FeSe is, though a real gap may also be over twice as wide.", "r²SCAN+rVV10 can choose the wrong magnetic order, or give one to a crystal that really has none."], "values": {"formation_energy_with_its_atom_put_in_its_element_eV": 0.54, "the_same_with_no_atom_moved_eV": 0.72, "element_as": "ferromagnetic bcc Fe (space group Im-3m)", "change_of_net_moment_muB": null}, "structure": {"cell": {"a": 7.625, "b": 3.692, "c": 10.415, "beta": 114.09}, "sites": [["Fe", "2e", 0.0342, 0.25, 0.402], ["Ta", "2e", 0.9607, 0.25, 0.8008], ["Te", "2e", 0.2285, 0.25, 0.6783], ["Te", "2e", 0.3239, 0.25, 0.3387], ["Te", "2e", 0.7865, 0.25, 0.0005]], "relaxed_in": "r²SCAN+rVV10", "starting_structure": "a calculated one from the Materials Project"}, "ground_state": {"method": "r²SCAN+rVV10", "program": "dft", "energy_above_hull_meV_per_atom": 0, "magnetic_order": "antiferromagnetic"}, "notes_on_the_results": {"notes": ["Relaxing moves the nearest atoms: 4 Te by between 0.22 Å inwards and 0.03 Å outwards; 2 Ta by 0.06 Å outwards; 2 Fe by under 0.01 Å.", "It has a net moment of 2.92 μB. This cell's electrons don't divide between the spins in whole numbers, as a lone defect's would, so its moment is unsure. The crystal's gap in r²SCAN+rVV10 is 0.07 eV, and the vacancy leaves 1.0 holes in the valence band or near it. Electrons or holes crowd the band of so small a cell, and an estimate of that, 0.05 eV, has been taken off the energy.", "A learned potential (PET-OMat) gave DFT its first guess, and found no other low minimum by pushing the atoms around this vacancy. Seven further starting structures for DFT had a new bond between two of the vacancy's anions, or one anion moved into the empty site. Those gave no clearly lower form. Also relaxed: the same site from a starting structure with an anion in the empty site, 2.36 eV higher (its largest move is Te's 2.09 Å and its shortest new contact is Ta–Te at 2.92 Å)."]}, "run_times": {"this_property": ["The learned potential PET-OMat, relaxations of a supercell with a vacancy (59 atoms, 1 defect position): 73 s on 16 vCPUs (AMD EPYC).", "r²SCAN+rVV10 relaxation in a fixed cell, 9 runs (6 k-points, spin-polarised): from 69 s (60 atoms, 5 steps) to 3.4 min (59 atoms, 13 steps) on 16 vCPUs (AMD EPYC), summing to 20 min.", "r²SCAN+rVV10 single point, 11 runs (spin-polarised): from 23 s (10 atoms, 144 k-points) to 1.9 min (59 atoms, 24 k-points) on 16 vCPUs (AMD EPYC), summing to 10 min.", "r²SCAN+rVV10 single point (10 atoms, 36 k-points, spin-polarised): 21 s on 4 vCPUs (AMD EPYC).", "Together these used 8.5 vCPU-hours.", "Its runs, timed or not, include those on the perfect crystal, but not any shared ones behind its element's energy."]}}